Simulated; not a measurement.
{"formula": "BaBi2Sb", "space_group": "P4/mmm", "property": "optical response and colour of a metal", "method": {"name": "r²SCAN+rVV10", "program": "dft", "known_error": "In our tests on 21 metals, its reflectance near 633 nm missed the measured one by 4 percentage points in the median, but by 19 to 28 in copper, TiN and AuAl₂, and in an earlier test by 38 in VN."}, "notes": ["The spectrum is that of independent particles, without local fields or spin–orbit coupling. The free electrons' damping isn't calculated, but taken as 0.1 eV. The transitions between bands are smeared by 0.1 eV, and their lifetimes, which would smooth peaks and dips, are left out.", "A reflectance is a flat surface's at normal incidence, and the colour is that of its mirror reflection in daylight. They and ε are means over polarisations. The film is free-standing and has that mean ε, and the sunlight is AM1.5G. The sphere is far smaller than the wavelength, and a value for a range is a mean over photon energy.", "The lowest plasmon is taken as the first energy at which ε₁ rises through zero with an ε₂ under 2, or under 5 if that zero is sharp. The strongest peak of energy loss can lie far higher. Over 8 eV ε₁ often grazes zero, so the plasmon can be many eV wide, and another zero could have counted. Its energy hasn't been tested against measurement."], "structure": {"cell": {"a": 5.003, "c": 5.174}, "sites": [["Ba", "1a", 0, 0, 0], ["Bi", "2e", 0, 0.5, 0.5], ["Sb", "1c", 0.5, 0.5, 0]], "relaxed_in": "r²SCAN+rVV10", "starting_structure": "a calculated one from the Alexandria database"}, "values": {"unscreened_plasma_energy_of_free_electrons_eV": 6.38, "least_unscreened_plasma_energy_over_polarisations_eV": 6.26, "polarisation_of_plasmon_and_onset": "none, as they are those of the mean ε", "lowest_plasmon_eV": 11.13, "interband_onset_eV": null, "reflectance_percent": {"450 nm": 65, "550 nm": 73, "633 nm": 77, "650 nm": 78}, "permittivity_at_633_nm": {"ε1": -18, "ε2": 14}, "interband_ε2": {"0.5 eV": 83, "0.75 eV": 62, "1 eV": 46, "1.25 eV": 37, "1.5 eV": 24, "2 eV": 13, "3 eV": 7.3, "5 eV": 3.9}, "plasmonic_quality_−ε1/ε2_at_633_nm": 1.3, "colour_CIELAB": {"L*": 88, "a*": 1, "b*": 6, "C*": 6}, "sunlight_absorbed_by_an_opaque_piece_percent": 24, "daylight_through_a_10_nm_film_percent": 30, "width_of_hyperbolic_range_eV": 0.0, "absorption_of_a_small_sphere_in_water_um2_per_um3": {"400 to 700 nm": 19, "700 to 1350 nm": 2.6}, "mean_interband_ε2_from_800_to_2500_nm": 48}, "ground_state": {"method": "r²SCAN+rVV10", "program": "dft", "energy_above_hull_meV_per_atom": 102, "magnetic_order": "none"}, "notes_on_the_results": {"notes": ["The free electrons' plasma energy is 6.38 eV (6.3 across c and 6.6 along c). With the transitions between bands, the lowest plasmon lies at 11.13 eV, where the mean ε₁ rises through zero and ε₂, with the free electrons' part, is 0.87.", "Up to 8 eV, the mean ε₂ of the transitions between bands has a local peak of 4.9 at 6.2 eV. It is already over 1 at 0.3 eV, the lowest energy that is looked at, so no onset is given. A clear window, in which it stays under 1 just above the plasmon, is looked for only where the plasmon lies under 5 eV.", "At 633 nm, depending on the polarisation, it reflects 76% across c and 80% along c, a contrast of 4 points.", "The absorption of a small sphere of it in water has no strong, clear peak between 0.5 and 5 eV, but rises to 129 μm² per μm³ by 5 eV. The sphere's plasmon needs ε₁ near −3.5 and a small ε₂."]}, "run_times": {"this_property": ["r²SCAN+rVV10 single point with independent-particle optics (4 atoms, 432 k-points, 70 bands, k·p interpolation between the k-points): 72 s on 4 vCPUs (Intel Xeon)."]}}